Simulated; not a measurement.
{"formula": "IrInSb", "space_group": "F-43m", "property": "Bader charges", "method": {"name": "r²SCAN, with Bader's analysis of the density", "program": "our DFT code", "known_error": "In our tests on over 100 crystals, our DFT code's and VASP's mean charges of an element differed by 0.01 e in the median, and by about 0.3 e at most, in perchlorates, where our DFT code's match a calculation with all the electrons."}, "notes": ["A Bader charge is not an oxidation state: in a salt it's usually smaller, and in an alloy it also counts how the atoms share the space.", "Our own script averages the atoms' charges, and gives any maximum of the density on a bond between two like atoms of a non-metal or metalloid to those atoms.", "Electrons between the atoms, as in an electride, count as an atom's unless the density has a maximum there.", "The values leave out spin–orbit coupling."], "values": {"mean_charges_e": {"Ir": -1.19, "In": 0.79, "Sb": 0.4}, "mean_basin_volumes_Å3": {"Ir": 23.6, "In": 18.0, "Sb": 23.0}}, "structure": {"cell": {"a": 6.37}, "sites": [["Ir", "4a", 0, 0, 0], ["In", "4c", 0.25, 0.25, 0.25], ["Sb", "4d", 0.75, 0.75, 0.75]], "relaxed_in": "r²SCAN", "starting_structure": "a calculated one from the Alexandria database"}, "ground_state": {"method": "r²SCAN", "program": "our DFT code", "energy_above_hull_meV_per_atom": 84, "magnetic_order": "none"}, "run_times": {"this_property": ["Our DFT code, r²SCAN single point with Bader charges (3 atoms, 15×15×15 k-mesh): 8 s on 4 vCPUs (Intel Xeon)."]}}